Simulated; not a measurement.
{"title": "First ligand exchange, on hydroxylated monoclinic HfO₂(-111), with 2.3 terminal OH, 2.3 bridging OH and 2.3 H₂O per nm²: ZrCp(NMe₂)₃ binds at O–H and loses NMe₂ as HNMe₂", "sort": "first ligand exchange", "process": "Steps of this sort occur in a precursor's half-cycle of atomic layer deposition. These molecules and this surface are one of many combinations that were calculated for comparison, and need not be a working process.", "equation": "O–H* + ZrCp(NMe₂)₃ → O–Zr(C₅H₅)(NMe₂)₂* + HNMe₂", "notation": "A star marks what is bound to the surface. Cp is cyclopentadienyl and NMe₂ is dimethylamido.", "surface": "hydroxylated monoclinic HfO₂(-111), with 2.3 terminal OH, 2.3 bridging OH and 2.3 H₂O per nm²", "molecules": ["ZrCp(NMe₂)₃, (cyclopentadienyl)tris(dimethylamido)zirconium", "HNMe₂, dimethylamine"], "series": [{"series": "on several surfaces: ZrCp(NMe₂)₃ binds at X–H and loses NMe₂ as HNMe₂", "what_changes": "the surface", "here": "hydroxylated monoclinic HfO₂(-111), with 2.3 terminal OH, 2.3 bridging OH and 2.3 H₂O per nm²"}, {"series": "on hydroxylated monoclinic HfO₂(-111), with 2.3 terminal OH, 2.3 bridging OH and 2.3 H₂O per nm²: a precursor of Zr binds at O–H and loses NMe₂ as HNMe₂", "what_changes": "the rest of the precursor", "here": "ZrCp(NMe₂)₃"}], "method": {"slab": "The slab was cut from the bulk crystal, with 3 trilayers, of which the lowest is held. Water was partly split on it, at places that were sought with the learned potential PET-MAD and ranked in r²SCAN+rVV10. Its back has the same ending, which is held too. The cell has r²SCAN+rVV10's own lattice constants. For this record DFT relaxed all but the 54 held atoms of the slab's 144 (Hf₃₆H₂₄O₈₄), in a periodic cell of 11.87 by 12.09 Å at 114° (1.31 nm²) that is 32.5 Å high.", "dft": "Plane-wave PAW DFT in our DFT code, with a cutoff of 540 eV (around which the plane waves fade out), the Γ point alone, Gaussian smearing of 0.01 eV and a dipole correction. Each gas is one molecule in a box, at the same cutoff. Structures were converged on r²SCAN+rVV10's own forces, to 0.03 eV/Å unless a doubt says otherwise, by our optimiser, in which a learned potential only chooses the next point. Each energy is then a single point with a search for lower electronic states, magnetic ones included. The values in HSE06-D3(BJ), rev-vdW-DF2, RPBE and ωB97M-V are such single points on r²SCAN+rVV10's structures, and not those methods' own minima or saddles. RPBE has no dispersion term, so can put a state that dispersion binds, as it does a large adsorbed molecule, far too high.", "search": "Paths were searched with the potential PET-MAD (PET-MAD-S 1.6, learned from r²SCAN without spin), with D3(BJ) added. From 30 choices of reacting atoms it relaxed 285 poses with the bonds half made, tried to climb from 33 of them to saddles, and drove the bonds from 20 other starts, and found 42 paths, repeats included. The choices were of these sorts: at an OH₂ bonded to one Hf, with that group's own hydrogen; at an OH bonded to one Hf, with that group's own hydrogen; at an OH bonded to two Hf, with that group's own hydrogen; at an OH₂ bonded to one Hf, with the proton of a neighbour, an OH bonded to one Hf; at an OH bonded to two Hf, with the proton of a neighbour, an OH bonded to one Hf; at an OH₂ bonded to one Hf, with the proton of a neighbour, an OH bonded to two Hf; at an OH bonded to one Hf, with the proton of a neighbour, an OH₂ bonded to one Hf; at an OH bonded to one Hf, with the proton of a neighbour, an OH bonded to two Hf; and 5 more. A second learned potential made 192 further searches for saddles and relaxed 200 poses of the adsorbed gas. The path that is given began as the second potential's proposal. 9 of the lowest paths were then tried in DFT. The record gives one that runs downhill from the gas if there is one, and otherwise the lowest, preferring those without side reactions. Each saddle has a negative curvature in DFT, and was followed down on both sides. A lower path, or another reaction altogether, may exist. Any barrier between the gas and the path's start wasn't searched for in DFT. For the product, DFT also began from a like step's form, with this step's elements put in and relaxed on a learned potential.", "zero_point_terms": "They are harmonic, from the vibrations of 17 atoms at and around the reacting bonds, with all the others held. Each is for r²SCAN+rVV10's own states, and needn't suit a method whose value is between others. None is given for a value whose free molecule isn't wholly among those atoms.", "warnings": "The optimiser's points go through the program's interface for dynamics, which can warn of a trajectory's energy whenever the search jumps to an unrelated structure. A real change of electronic state at a given structure shows against its single point, and is then listed as a doubt."}, "known_errors": ["This sort of step missed our check against measurements. Against 4 measured apparent activation energies, of silanes with silica's OH and of water with Al–CH₃, with zero-point terms added, r²SCAN+rVV10 was off by 0.27 eV on average (31% of their mean size), and too low in 2. On the same structures the error was 0.26 eV (30%) in HSE06-D3(BJ), 0.28 eV (33%) in rev-vdW-DF2, 0.48 eV (56%) in RPBE. Of 5 differences over 0.3 eV between those cases, r²SCAN+rVV10 had the right sign in 3, and was off by 0.45 eV (55%) on average. One reference was measured in supercritical CO₂, and one is our slope through two measured rates. No barrier of a metal precursor, or on a nitride, was checked. As a rough test of energies, one molecule's ligand exchanges in r²SCAN+rVV10 released this share of a whole cycle's measured heat, which includes the film's condensation: 72% for Al₂O₃.", "In 97 random steps of this kind, searched with one potential, a second search with twice the tries found a path more than 0.1 eV lower, or one with no barrier, in 16, where barriers averaged 0.9 eV. Three slower ones hadn't ended, and neither search can find a mechanism that wasn't among its routes.", "On our structures, mostly of non-metals, VASP's single points repeated 133 of r²SCAN+rVV10's barriers to 0.008 eV on average (1% of their mean size), and 159 reaction energies to 0.012 eV (1%). A finer k-mesh moved such values by under 0.01 eV on average (under 1%), and by 0.17 eV at most.", "Energies are electronic ones, extrapolated to no smearing, with no zero-point, thermal or entropy terms and no spin–orbit coupling. They hold for this slab and coverage, and the slab's size wasn't varied for this case."], "doubts": ["Some of these results are doubtful; see the notes after them."], "reacting_bonds": {"site_and_mechanism": "at an OH bonded to one Hf, with the proton of a neighbour, an OH₂ bonded to one Hf", "bonds_to_form": ["H140–N157", "Zr145–O130"], "bonds_to_break": ["O134–H140"], "bonds_free_to_break_or_stay": ["Zr145–N157"]}, "outcome": "One saddle was found on the path.", "values": [{"quantity": "barrier", "definition": "The energy of the saddle less that of the adsorbed complex. The path itself starts 0.10 eV above the latter, and no barrier between those two was calculated.", "eV": {"r²SCAN+rVV10": 0.2, "HSE06-D3(BJ)": 0.2, "rev-vdW-DF2": 0.2, "RPBE": 0.16, "ωB97M-V": 0.17}, "agreement": "The slab's 4 methods with dispersion span 0.03 eV, or 15% of r²SCAN+rVV10's value.", "zero_point_term_to_add_eV": {"r²SCAN+rVV10": -0.03}}, {"quantity": "saddle's energy from the gas", "definition": "The energy of the saddle less that of the reactants apart. It's negative where the saddle lies below the gas's level.", "eV": {"r²SCAN+rVV10": -0.91, "HSE06-D3(BJ)": -1.04, "rev-vdW-DF2": -0.68, "RPBE": 0.74, "ωB97M-V": -0.99}, "agreement": "The slab's 4 methods with dispersion agree on the sign, and span 0.36 eV, or 40% of r²SCAN+rVV10's value. RPBE, without dispersion, has the opposite sign to r²SCAN+rVV10."}, {"quantity": "reverse barrier", "definition": "The energy of the saddle less that of the path's end.", "eV": {"r²SCAN+rVV10": 0.4, "HSE06-D3(BJ)": 0.38, "rev-vdW-DF2": 0.31, "RPBE": -0.25, "ωB97M-V": 0.45}, "agreement": "The slab's 4 methods with dispersion span 0.14 eV, or 35% of r²SCAN+rVV10's value. RPBE, without dispersion, has the opposite sign to r²SCAN+rVV10.", "zero_point_term_to_add_eV": {"r²SCAN+rVV10": -0.08}}, {"quantity": "largest rise", "definition": "Each method's own largest rise from one state to a later one, between the reactants and the products, among the states that it calculated. In r²SCAN+rVV10 it's from the adsorbed complex to the saddle.", "eV": {"r²SCAN+rVV10": 0.2, "HSE06-D3(BJ)": 0.2, "rev-vdW-DF2": 0.2, "RPBE": 0.98, "ωB97M-V": 0.17}, "agreement": "The slab's 4 methods with dispersion span 0.03 eV, or 15% of r²SCAN+rVV10's value.", "zero_point_term_to_add_eV": {"r²SCAN+rVV10": -0.03}}, {"quantity": "adsorption energy", "definition": "The energy of the adsorbed complex less that of the reactants apart. It's negative where the gas binds, before it reacts. Only places near the reacting sites were searched.", "eV": {"r²SCAN+rVV10": -1.1, "HSE06-D3(BJ)": -1.25, "rev-vdW-DF2": -0.88, "RPBE": 0.57, "ωB97M-V": -1.15}, "agreement": "The slab's 4 methods with dispersion agree on the sign, and span 0.37 eV, or 34% of r²SCAN+rVV10's value. RPBE, without dispersion, has the opposite sign to r²SCAN+rVV10."}, {"quantity": "reaction energy", "definition": "The energy of the products apart less that of the reactants apart. It's negative where the step releases energy. The surface after was relaxed from this path's end, and may not be in its lowest form.", "eV": {"r²SCAN+rVV10": -1.66, "HSE06-D3(BJ)": -1.84, "rev-vdW-DF2": -1.36, "RPBE": -0.25, "ωB97M-V": -1.81}, "agreement": "The slab's 4 methods with dispersion agree on the sign, and span 0.48 eV, or 29% of r²SCAN+rVV10's value. RPBE, without dispersion, has the same sign as r²SCAN+rVV10."}, {"quantity": "reaction energy to the lowest product found", "definition": "The same equation's energy, to the lowest product found, which DFT relaxed from a form that this or a like step had reached. This case's series take this value. In it O130 is bonded to H142, Hf103 and Zr145; O134 is bonded to H140, Zr145 and Hf112. It's the lower of the two in r²SCAN+rVV10, but in RPBE the product of the plain reaction energy lies lower.", "eV": {"r²SCAN+rVV10": -1.72, "HSE06-D3(BJ)": -1.9, "rev-vdW-DF2": -1.41, "RPBE": -0.14, "ωB97M-V": -1.89}, "agreement": "The slab's 4 methods with dispersion agree on the sign, and span 0.49 eV, or 28% of r²SCAN+rVV10's value. RPBE, without dispersion, has the same sign as r²SCAN+rVV10."}, {"quantity": "reaction energy before anything leaves", "definition": "The energy of the path's end less that of the reactants apart.", "eV": {"r²SCAN+rVV10": -1.31, "HSE06-D3(BJ)": -1.42, "rev-vdW-DF2": -0.99, "RPBE": 0.98, "ωB97M-V": -1.43}, "agreement": "The slab's 4 methods with dispersion agree on the sign, and span 0.44 eV, or 34% of r²SCAN+rVV10's value. RPBE, without dispersion, has the opposite sign to r²SCAN+rVV10."}, {"quantity": "desorption energy of what leaves", "definition": "The energy of the products apart less that of the path's end. It includes the surface's relaxation afterwards, and no barrier to it was searched for.", "eV": {"r²SCAN+rVV10": -0.35, "HSE06-D3(BJ)": -0.42, "rev-vdW-DF2": -0.37, "RPBE": -1.24, "ωB97M-V": -0.37}, "agreement": "The slab's 4 methods with dispersion agree on the sign, and span 0.07 eV, or 20% of r²SCAN+rVV10's value. RPBE, without dispersion, has the same sign as r²SCAN+rVV10.", "zero_point_term_to_add_eV": {"r²SCAN+rVV10": -0.07}}], "rate_constants": {"about": "log₁₀ of rates in s⁻¹ over one saddle at one site, by harmonic transition-state theory. Each takes its method's energies, and r²SCAN+rVV10's quantum vibrations of the atoms that the zero-point terms cover, with those under 50 cm⁻¹ raised to that. The spread is that of the methods with dispersion. It isn't the whole error, since tunnelling, other paths, anharmonic motion and the other atoms' entropy are left out. None is given where a barrier is too low for the theory, or from a molecule that the method binds by under 3kT. They haven't been checked against measurements, and aren't rates of growth or etching.", "tables": [{"of": "From the adsorbed complex over the saddle. The molecule can desorb instead, so this doesn't rank gases by how readily they react.", "rates": [{"celsius": 100, "log10_per_second": {"r²SCAN+rVV10": 10.4, "HSE06-D3(BJ)": 10.3, "rev-vdW-DF2": 10.4, "RPBE": null, "ωB97M-V": 10.8}, "spread_in_decades": 0.5}, {"celsius": 200, "log10_per_second": {"r²SCAN+rVV10": 11.0, "HSE06-D3(BJ)": 10.9, "rev-vdW-DF2": 11.0, "RPBE": null, "ωB97M-V": 11.3}, "spread_in_decades": 0.4}, {"celsius": 300, "log10_per_second": {"r²SCAN+rVV10": 11.4, "HSE06-D3(BJ)": 11.3, "rev-vdW-DF2": 11.4, "RPBE": null, "ωB97M-V": 11.6}, "spread_in_decades": 0.3}, {"celsius": 400, "log10_per_second": {"r²SCAN+rVV10": 11.6, "HSE06-D3(BJ)": 11.6, "rev-vdW-DF2": 11.6, "RPBE": null, "ωB97M-V": 11.9}, "spread_in_decades": 0.3}]}]}, "states": {"about": "All of these are r²SCAN+rVV10's, unless a key names another method. An atom's number is its place in the cell, and a bonded neighbour is any atom within about 1.3 times the sum of the covalent radii, which at a saddle can be a mere contact. Energies count from the surface before the step, with any arriving gas far away. An imaginary wavenumber is from DFT's curvature along a direction that the optimiser's model gave, so its size is a lower limit. Stiff vibrations are the harmonic ones above 1300 cm⁻¹, of the atoms around the reacting bonds alone. A slab's gap and edges are those of the whole thin slab at its k-points, surface states and underside included, so they aren't the material's own. Where a molecule has no bound empty level, its LUMO is a state of its box. The dipole is the whole cell's, and is positive where its positive end is on top.", "in_order": [{"state": "the surface before the step", "is": "a minimum", "lengths_Å": {"O134–H140": 0.97}, "stiff_vibrations_per_cm": [1669, 2908, 3739, 3830], "bonded_neighbours_Å": {"O130": "H142 0.96, Hf103 2.09", "O134": "H140 0.97, H138 1.01, Hf112 2.29", "H140": "O134 0.97"}, "bader_charges_e": {"O130": -1.27, "O134": -1.24, "H140": 0.6}, "gap_eV": {"r²SCAN+rVV10": 4.85, "HSE06-D3(BJ)": 5.89}, "band_edges_from_the_vacuum_eV": {"r²SCAN+rVV10": {"highest_filled": -6.57, "lowest_empty": -1.72}, "HSE06-D3(BJ)": {"highest_filled": -7.28, "lowest_empty": -1.39}}, "dipole_e_Å": 0.0}, {"state": "the arriving gas", "is": "a molecule of ZrC₁₁H₂₃N₃", "lengths_Å": {"Zr145–N157": 2.06}, "bonded_neighbours_Å": {"Zr145": "N175 2.06, N157 2.06, N166 2.07, C149 2.54, C150 2.56, C148 2.57, C147 2.59, C146 2.59", "N157": "C158 1.44, C156 1.46, Zr145 2.06"}, "bader_charges_e": {"Zr145": 2.31, "N157": -1.24}, "homo_lumo_gap_eV": {"r²SCAN+rVV10": 3.54, "HSE06-D3(BJ)": 4.41}}, {"state": "the adsorbed complex", "is": "a minimum off the path, the lowest that was found with the gas whole, which may lie at another site", "energy_eV": -1.1, "lengths_Å": {"Zr145–N157": 2.1, "N175–H139": 1.78, "Zr145–H139": 2.8}, "bonded_neighbours_Å": {"H139": "O133 1.00", "Zr145": "N166 2.05, N157 2.10, N175 2.10, C150 2.52, C146 2.54, C149 2.54, C148 2.58, C147 2.58", "N157": "C158 1.45, C156 1.46, Zr145 2.10", "N175": "C176 1.45, C174 1.46, Zr145 2.10"}, "bader_charges_e": {"H139": 0.61, "Zr145": 2.31, "N157": -1.25, "N175": -1.25, "sum over the atoms from the gas": 0.08}, "gap_eV": {"r²SCAN+rVV10": 3.66, "HSE06-D3(BJ)": 4.57}, "dipole_e_Å": 0.47}, {"state": "the path's start", "is": "a minimum", "energy_eV": -1.0, "lengths_Å": {"H140–N157": 3.18, "Zr145–O130": 3.65, "O134–H140": 1.02, "Zr145–N157": 2.09}}, {"state": "the saddle", "is": "a saddle", "energy_eV": -0.91, "lengths_Å": {"H140–N157": 2.28, "Zr145–O130": 3.45, "O134–H140": 0.98, "Zr145–N157": 2.11}, "angles_deg": {"O134–H140–N157": 130, "Zr145–N157–H140": 100, "N157–Zr145–O130": 73}, "imaginary_wavenumber_per_cm": 138, "bonded_neighbours_Å": {"O130": "H142 0.97, Hf103 2.06", "O134": "H138 0.97, H140 0.98, Hf112 2.29", "H140": "O134 0.98", "Zr145": "N175 2.06, N166 2.08, N157 2.11, C148 2.51, C149 2.54, C147 2.54, C150 2.59, C146 2.59", "N157": "C158 1.45, C156 1.46, Zr145 2.11"}, "bader_charges_e": {"O130": -1.28, "O134": -1.23, "H140": 0.63, "Zr145": 2.31, "N157": -1.25}, "gap_eV": {"r²SCAN+rVV10": 3.38, "HSE06-D3(BJ)": 4.29}, "dipole_e_Å": 0.23}, {"state": "the path's end", "is": "a minimum", "energy_eV": -1.31, "lengths_Å": {"H140–N157": 1.04, "Zr145–O130": 2.5, "O134–H140": 1.71, "Zr145–N157": 2.44}, "bonded_neighbours_Å": {"O130": "H142 0.97, Hf103 2.23, Zr145 2.50", "O134": "H138 0.96, Hf112 2.05", "H140": "N157 1.04", "Zr145": "N166 2.04, N175 2.09, N157 2.44, O130 2.50, C149 2.52, C147 2.53, C148 2.53, C146 2.54, C150 2.55, C167 2.73", "N157": "H140 1.04, C158 1.47, C156 1.48, Zr145 2.44"}, "bader_charges_e": {"O130": -1.3, "O134": -1.26, "H140": 0.48, "Zr145": 2.32, "N157": -1.16}, "gap_eV": {"r²SCAN+rVV10": 3.28, "HSE06-D3(BJ)": 4.17}, "dipole_e_Å": 0.44}, {"state": "the surface after the step", "is": "a minimum", "lengths_Å": {"Zr145–O130": 2.29}, "stiff_vibrations_per_cm": [3677, 3753], "bonded_neighbours_Å": {"O130": "H142 0.97, Hf103 2.14, Zr145 2.29", "O134": "H138 0.97, Hf112 2.15, Zr145 2.17", "Zr145": "N166 2.08, N175 2.10, O134 2.17, O130 2.29, C148 2.52, C149 2.53, C147 2.54, C150 2.57, C146 2.57"}, "bader_charges_e": {"O130": -1.3, "O134": -1.29, "Zr145": 2.4}, "gap_eV": {"r²SCAN+rVV10": 3.1, "HSE06-D3(BJ)": 3.99}, "band_edges_from_the_vacuum_eV": {"r²SCAN+rVV10": {"highest_filled": -4.71, "lowest_empty": -1.61}, "HSE06-D3(BJ)": {"highest_filled": -5.27, "lowest_empty": -1.28}}, "dipole_e_Å": 0.09, "other_bonds_since_the_reactants": "O134–Zr145 formed"}, {"state": "the leaving gas", "is": "a molecule of C₂H₇N", "lengths_Å": {"H140–N157": 1.01}, "bonded_neighbours_Å": {"H140": "N157 1.01", "N157": "H140 1.01, C156 1.45, C158 1.45"}, "bader_charges_e": {"H140": 0.34, "N157": -1.03}, "homo_lumo_gap_eV": {"r²SCAN+rVV10": 5.15, "HSE06-D3(BJ)": 5.61}}]}, "structures": {"about": "Positions in Å of the reacting groups and the atoms that hold them, with the vacuum along +z. The slab is periodic in its plane, so two bonded atoms may be printed a cell apart. The minima and saddles are r²SCAN+rVV10's.", "the path's start": "Hf103 1.99 5.63 14.81; Hf112 -1.14 6.90 14.97; O130 1.58 5.25 16.82; O134 -0.46 6.85 17.14; H138 -0.05 7.72 17.26; H140 0.31 6.19 17.16; H142 2.22 5.24 17.55; Zr145 1.30 4.13 20.28; C146 1.52 1.84 19.10; C147 0.95 1.62 20.38; C148 1.93 1.95 21.35; C149 3.09 2.39 20.67; C150 2.84 2.32 19.28; H151 1.05 1.70 18.14; H152 -0.05 1.26 20.57; H153 1.80 1.89 22.42; H154 4.00 2.73 21.14; H155 3.53 2.58 18.49; C156 -1.43 5.50 20.04; N157 -0.65 4.35 19.57; C158 -1.48 3.54 18.71; H159 -1.74 6.14 19.21; H160 -2.33 5.17 20.57; H161 -0.84 6.10 20.74; H162 -1.81 4.12 17.82; H163 -2.41 3.23 19.21; H164 -0.95 2.66 18.37; C165 4.10 5.58 19.36; N166 2.66 5.55 19.55; C167 2.12 6.89 19.48; H168 4.37 5.99 18.38; H169 4.59 6.21 20.12; H170 4.52 4.57 19.43; H171 2.33 7.37 18.51; H172 1.03 6.89 19.60; H173 2.54 7.54 20.26; C174 2.10 5.64 22.93; N175 1.10 4.92 22.17; C176 0.03 4.44 23.03; H177 2.56 5.01 23.71; H178 1.66 6.51 23.43; H179 2.89 5.99 22.27; H180 0.41 3.78 23.82; H181 -0.50 5.27 23.51; H182 -0.71 3.87 22.45", "the saddle": "Hf103 1.98 5.62 14.83; Hf112 -1.14 6.90 14.96; O130 1.65 5.10 16.80; O134 -0.62 7.01 17.18; H138 0.00 7.76 17.21; H140 -0.14 6.25 17.58; H142 2.39 5.15 17.42; Zr145 1.42 4.87 20.23; C146 1.58 2.44 19.33; C147 0.97 2.40 20.61; C148 1.94 2.81 21.56; C149 3.13 3.11 20.87; C150 2.91 2.88 19.49; H151 1.12 2.19 18.39; H152 -0.04 2.10 20.82; H153 1.79 2.89 22.63; H154 4.05 3.47 21.31; H155 3.63 3.01 18.69; C156 -1.41 6.14 20.07; N157 -0.55 5.11 19.50; C158 -1.37 4.15 18.78; H159 -1.98 6.65 19.28; H160 -2.15 5.71 20.77; H161 -0.83 6.88 20.61; H162 -1.94 4.64 17.98; H163 -2.11 3.67 19.44; H164 -0.75 3.36 18.34; C165 4.26 6.07 19.08; N166 2.85 6.11 19.36; C167 2.30 7.41 19.00; H168 4.47 6.20 18.00; H169 4.80 6.87 19.60; H170 4.69 5.11 19.38; H171 2.37 7.60 17.92; H172 1.24 7.48 19.28; H173 2.82 8.23 19.51; C174 2.18 6.82 22.62; N175 1.25 5.90 22.00; C176 0.24 5.46 22.94; H177 2.70 6.38 23.48; H178 1.65 7.72 22.99; H179 2.93 7.14 21.89; H180 0.69 4.98 23.83; H181 -0.37 6.30 23.30; H182 -0.44 4.73 22.48", "the path's end": "Hf103 1.94 5.63 14.84; Hf112 -1.16 6.91 15.10; O130 1.73 4.93 16.95; O134 -0.90 7.08 17.12; H138 -0.47 7.92 17.31; H140 -0.77 5.59 17.95; H142 2.68 4.86 17.13; Zr145 1.47 5.05 19.44; C146 1.57 2.51 19.23; C147 0.99 2.80 20.49; C148 1.98 3.41 21.30; C149 3.15 3.52 20.53; C150 2.91 2.95 19.25; H151 1.08 2.05 18.38; H152 -0.03 2.58 20.80; H153 1.85 3.75 22.31; H154 4.08 3.95 20.86; H155 3.61 2.89 18.44; C156 -1.87 5.82 19.57; N157 -0.89 5.01 18.81; C158 -1.54 3.74 18.45; H159 -2.74 6.03 18.94; H160 -2.19 5.28 20.46; H161 -1.41 6.76 19.86; H162 -2.47 3.93 17.89; H163 -1.81 3.19 19.35; H164 -0.87 3.11 17.86; C165 4.52 6.33 19.08; N166 3.08 6.24 19.07; C167 2.48 7.37 18.41; H168 4.93 6.41 18.06; H169 4.86 7.21 19.64; H170 4.96 5.44 19.54; H171 2.80 7.47 17.36; H172 1.38 7.28 18.37; H173 2.69 8.32 18.91; C174 1.53 7.36 21.61; N175 0.87 6.18 21.09; C176 -0.05 5.70 22.10; H177 2.03 7.15 22.57; H178 0.81 8.17 21.79; H179 2.29 7.73 20.92; H180 0.46 5.52 23.06; H181 -0.85 6.42 22.30; H182 -0.53 4.76 21.79"}, "notes_on_the_results": {"doubts": ["What leaves is still bonded at the path's end (Zr145–N157), yet its leaving costs little or nothing. The surface's rearrangement afterwards probably hides that cost, so the desorption energy and the largest rise may be far too low."]}, "run_times": ["search for the step's paths with the learned potential PET-MAD and D3(BJ) (182 atoms): 9,113 s on 16 vCPUs (AMD EPYC).", "first guesses at the step's saddles with the learned potential PET-MAD and D3(BJ) (182 atoms): 1,164 s on 16 vCPUs (AMD EPYC).", "searches for saddles and their ends with a learned potential, and not DFT, 3 runs (182 atoms): 39 to 283 s each on one shared H100.", "turning groups about their bonds, with no energies: 5 s on 4 vCPUs (Intel Xeon).", "relaxations with a learned potential, and not DFT, 2 runs (172 to 182 atoms): 41 to 47 s each on one shared H100.", "checks of the proposed structures with the learned potential PET-MAD and D3(BJ), 2 runs (182 atoms): 166 to 527 s each on 8 vCPUs (AMD EPYC).", "r²SCAN+rVV10 relaxation in our DFT code, with the learned potential PET-MAD choosing the steps, 13 runs (144 to 182 atoms): 96 to 451 s each on 16 vCPUs (AMD EPYC, AMD EPYC 9755, Intel Xeon).", "r²SCAN+rVV10 single point in our DFT code, with a search for lower electronic states, 16 runs (144 to 182 atoms): 156 to 991 s each on 16 vCPUs (AMD EPYC, AMD EPYC 9755, Intel Xeon, Intel Xeon 6975P-C).", "r²SCAN+rVV10 relaxation of a molecule in our DFT code, with the learned potential PET-MAD choosing the steps (38 atoms): 38 s on 16 vCPUs (AMD EPYC).", "r²SCAN+rVV10 single point of a molecule in our DFT code, with a search for lower electronic states (38 atoms): 39 s on 16 vCPUs (AMD EPYC).", "r²SCAN+rVV10 search for saddles and their ends in our DFT code, with the learned potential PET-MAD choosing the steps (182 atoms): 9,381 s on 16 vCPUs (AMD EPYC).", "search for the lowest product with the learned potential PET-MAD and D3(BJ) (182 atoms): 1,077 s on 16 vCPUs (Intel Xeon).", "relaxations with the learned potential PET-MAD and D3(BJ) (172 atoms): 138 s on 16 vCPUs (Intel Xeon).", "r²SCAN+rVV10 relaxation of a molecule in our DFT code, with the learned potential PET-MAD choosing the steps, 2 runs (10 atoms): 25 to 32 s each on 8 vCPUs (AMD EPYC).", "r²SCAN+rVV10 single point of a molecule in our DFT code, with a search for lower electronic states, 2 runs (10 atoms): 27 to 31 s each on 8 vCPUs (AMD EPYC).", "rev-vdW-DF2 single point in our DFT code, with a search for lower electronic states, 2 runs (144 to 172 atoms): 54 to 149 s each on 16 vCPUs (AMD EPYC, Intel Xeon 6975P-C).", "RPBE single point in our DFT code, with a search for lower electronic states, 2 runs (144 to 172 atoms): 120 to 179 s each on 16 vCPUs (AMD EPYC 9755, Intel Xeon).", "HSE06-D3(BJ) single point in our DFT code, with a search for lower electronic states, 2 runs (144 to 172 atoms): 23 to 27 s each on one H100.", "ωB97M-V single point in our DFT code, with a search for lower electronic states, 2 runs (144 to 172 atoms): 62 to 71 s each on one H100.", "rev-vdW-DF2 single point of a molecule in our DFT code, with a search for lower electronic states (38 atoms): 43 s on 16 vCPUs (Intel Xeon).", "RPBE single point of a molecule in our DFT code, with a search for lower electronic states (38 atoms): 23 s on 16 vCPUs (Intel Xeon).", "HSE06-D3(BJ) single point of a molecule in our DFT code, with a search for lower electronic states (38 atoms): 10 s on one H200.", "ωB97M-V single point of a molecule in our DFT code, with a search for lower electronic states (38 atoms): 20 s on one H200.", "rev-vdW-DF2 single point of a molecule in our DFT code, with a search for lower electronic states (10 atoms): 12 s on 8 vCPUs (AMD EPYC).", "RPBE single point of a molecule in our DFT code, with a search for lower electronic states (10 atoms): 9 s on 8 vCPUs (AMD EPYC).", "HSE06-D3(BJ) single point of a molecule in our DFT code, with a search for lower electronic states (10 atoms): 18 s on 8 vCPUs (AMD EPYC).", "ωB97M-V single point of a molecule in our DFT code, with a search for lower electronic states (10 atoms): 59 s on 8 vCPUs (AMD EPYC).", "rev-vdW-DF2 single points on 4 structures in our DFT code, with a search for lower electronic states (182 atoms): 1,447 s on 16 vCPUs (Intel Xeon).", "RPBE single points on 4 structures in our DFT code, with a search for lower electronic states (182 atoms): 287 s on 16 vCPUs (AMD EPYC).", "HSE06-D3(BJ) single points on 4 structures in our DFT code, with a search for lower electronic states (182 atoms): 101 s on one H100.", "ωB97M-V single points on 4 structures in our DFT code, with a search for lower electronic states (182 atoms): 263 s on one H100.", "r²SCAN+rVV10 force constants by finite differences in our DFT code, 6 runs (38 to 182 atoms): 355 to 3,055 s each on 16 vCPUs (AMD EPYC, Intel Xeon).", "r²SCAN+rVV10 force constants by finite differences in our DFT code (10 atoms): 160 s on 8 vCPUs (AMD EPYC)."]}